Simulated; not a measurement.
{"formula": "Ba2Ga3Si", "space_group": "P-6m2", "property": "optical response and colour of a metal", "method": {"name": "r²SCAN", "program": "dft", "known_error": "In our tests on 21 metals, its reflectance near 633 nm missed the measured one by 4 percentage points in the median, but by 19 to 28 in copper, TiN and AuAl₂, and in an earlier test by 38 in VN."}, "notes": ["The spectrum is that of independent particles, without local fields or spin–orbit coupling. The free electrons' damping isn't calculated, but taken as 0.1 eV. The transitions between bands are smeared by 0.1 eV, and their lifetimes, which would smooth peaks and dips, are left out.", "A reflectance is a flat surface's at normal incidence, and the colour is that of its mirror reflection in daylight. They and ε are means over polarisations. The film is free-standing and has that mean ε, and the sunlight is AM1.5G. The sphere is far smaller than the wavelength, and a value for a range is a mean over photon energy. The dip is the lowest clear local minimum from 390 to 750 nm, and its place is only rough.", "The lowest plasmon is taken as the first energy at which ε₁ rises through zero with an ε₂ under 2, or under 5 if that zero is sharp. The strongest peak of energy loss can lie far higher. Over 8 eV ε₁ often grazes zero, so the plasmon can be many eV wide, and another zero could have counted. Its energy hasn't been tested against measurement."], "structure": {"cell": {"a": 4.327, "c": 10.3}, "sites": [["Ba", "2g", 0, 0, 0.2494], ["Ga", "1c", "1/3", "2/3", 0], ["Ga", "1d", "1/3", "2/3", 0.5], ["Ga", "1e", "2/3", "1/3", 0], ["Si", "1f", "2/3", "1/3", 0.5]], "relaxed_in": "r²SCAN", "starting_structure": "a calculated one, made by putting other elements into a structure from the Materials Project or the Crystallography Open Database and relaxing it with the learned potential PET-OMat"}, "values": {"unscreened_plasma_energy_of_free_electrons_eV": 3.21, "least_unscreened_plasma_energy_over_polarisations_eV": 1.2, "polarisation_of_plasmon_and_onset": "across c", "lowest_plasmon_eV": 11.04, "interband_onset_eV": null, "reflectance_percent": {"450 nm": 47, "550 nm": 39, "633 nm": 33, "650 nm": 33}, "permittivity_at_633_nm": {"ε1": 6.5, "ε2": 8.3}, "dip_in_reflectance": {"wavelength_nm": 650, "reflectance_percent": 33}, "interband_ε2": {"0.5 eV": 21, "0.75 eV": 16, "1 eV": 14, "1.25 eV": 14, "1.5 eV": 11, "2 eV": 8.1, "3 eV": 10, "5 eV": 8.5}, "colour_CIELAB": {"L*": 69, "a*": -4, "b*": -8, "C*": 9}, "sunlight_absorbed_by_an_opaque_piece_percent": 56, "daylight_through_a_10_nm_film_percent": 34, "width_of_hyperbolic_range_eV": 0.0, "absorption_of_a_small_sphere_in_water_um2_per_um3": {"400 to 700 nm": 14, "700 to 1350 nm": 8.1}, "mean_interband_ε2_from_800_to_2500_nm": 15}, "ground_state": {"method": "r²SCAN", "program": "dft", "energy_above_hull_meV_per_atom": 30, "magnetic_order": "none"}, "notes_on_the_results": {"notes": ["The free electrons' plasma energy is 3.21 eV (3.8 across c and 1.2 along c). The plasmon is given for light polarised across c, where the crystal conducts best. That polarisation's ε₁ first rises through zero at 1.54 eV, but with an ε₂ of 12 that is too damped to count as a plasmon. The lowest zero that is sharp, or has little loss, is the plasmon at 11.04 eV.", "Up to 8 eV, the mean ε₂ of the transitions between bands has a local peak of 17 at 2.5 eV. For light polarised across c, the ε₂ of the transitions between bands is already over 1 at 0.3 eV, the lowest energy that is looked at, so no onset is given. A clear window, in which it stays under 1 just above the plasmon, is looked for only where the plasmon lies under 5 eV.", "Between 0.5 and 5 eV, a small sphere of it in water absorbs with its most prominent peak at 1.72 eV, where its cross-section for each volume is 12 μm² per μm³ and ε is 2.6 + 8.7i for the polarisation that absorbs most. By 5 eV that cross-section has risen further, to 76. The sphere's plasmon needs ε₁ near −3.5 and a small ε₂.", "From 2.58 eV to 4.96 eV, ε₁ is negative for one polarisation and positive for another, and that is the widest of several such stretches. But to count as hyperbolic it has to be larger in size than ε₂ in both, and no such range is 0.05 eV wide. Within that stretch it comes nearest at 4.43 eV, where ε is −4.2 + 8.6i across c and 5.3 + 11i along c.", "The remaining notes are on the crystal's structure and ground state.", "The crystal lies 30 meV per atom above another structure of this formula, one from OQMD in space group Fmmm."]}, "run_times": {"this_property": ["r²SCAN single point with independent-particle optics (6 atoms, 500 k-points, 89 bands, k·p interpolation between the k-points): 52 s on 4 vCPUs (AMD EPYC)."]}}